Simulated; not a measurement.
{"formula": "Y5Sc3S8", "space_group": "R-3m", "property": "electric field gradients and quadrupole couplings", "method": {"name": "r²SCAN", "program": "dft", "known_error": "In our tests on 74 crystals, 83 quadrupole couplings of various elements lay typically 10% from the measured ones, and within 25% four times in five, though small ones can be far off."}, "notes": ["The gradients are for atoms at rest. Vzz is the tensor's principal value of largest size. A coupling is the size of eQVzz/h, for the isotope's tabulated quadrupole moment Q (Stone, IAEA, INDC(NDS)-0833, 2021). A site's number counts its element's sites in the structure's order."], "caution": "Some of these results are doubtful; see the notes after them.", "values": {"sites": {"Y1": {"Vzz_1e21_V_per_m2": 0.53, "asymmetry": 0.0}, "Y2": {"Vzz_1e21_V_per_m2": -0.64, "asymmetry": 0.0}, "Y3": {"Vzz_1e21_V_per_m2": -0.25, "asymmetry": 0.77}, "Sc": {"Vzz_1e21_V_per_m2": 0.1, "asymmetry": 0.99, "isotope": "45Sc", "quadrupole_coupling_size_MHz": 0.513, "highest_NQR_line_MHz": 0.098}, "S1": {"Vzz_1e21_V_per_m2": -0.12, "asymmetry": 0.0, "isotope": "33S", "quadrupole_coupling_size_MHz": 0.207, "highest_NQR_line_MHz": 0.103}, "S2": {"Vzz_1e21_V_per_m2": -1.32, "asymmetry": 0.1, "isotope": "33S", "quadrupole_coupling_size_MHz": 2.22, "highest_NQR_line_MHz": 1.11}}}, "structure": {"cell": {"a": 7.66, "c": 18.738}, "sites": [["Y", "3a", 0, 0, 0], ["Y", "3b", 0, 0, 0.5], ["Y", "9d", 0.5, 0, 0.5], ["Sc", "9e", 0.5, 0, 0], ["S", "6c", 0, 0, 0.2554], ["S", "18h", 0.163, 0.837, 0.587]], "relaxed_in": "r²SCAN", "starting_structure": "a calculated one from the Alexandria database"}, "ground_state": {"method": "r²SCAN", "program": "dft", "energy_above_hull_meV_per_atom": 24, "magnetic_order": "none"}, "notes_on_the_results": {"notes": ["At Sc, a coarser mesh of k-points changes the gradient by 21%.", "At Y1, Y2, Y3, S1 and S2, a coarser mesh of k-points may change the gradient by up to a quarter, or by 0.04 × 10²¹ V/m² where it is small.", "Where the asymmetry is near 1, Vzz's sign and axis say little."]}, "run_times": {"this_property": ["r²SCAN single point with electric field gradients, 2 runs (16 atoms): 8 s (7×7×7 k-mesh) and 11 s (676 k-points) on 16 vCPUs (AMD EPYC)."]}}